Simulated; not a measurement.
{"material": "Re on Cd₂SeTe(001)", "family": "semiconductors under one contact", "design": {"semiconductor": "Cd2SeTe", "face": "(001)", "contact": "Re"}, "name": "Re on Cd₂SeTe(001)", "semiconductor": "Cd2SeTe", "semiconductor_face": "(001)", "contact": "Re", "contact_structure": "hcp", "contact_space_group": "P6_3/mmc", "spin": "none, so any magnetic order is left out", "terminating_element": null, "segregated_element": null, "method": "Periodic cells of alternating semiconductor and contact, each with two interfaces and its own orientation of the contact, which takes the strain. The learned potential PET-MAD chose each cell's endings and arrangement. Our DFT code then relaxed all but the semiconductor's middle in r²SCAN (PAW, 480 eV). A barrier joins r²SCAN's Fermi level to the bulk's HSE06 band edges through the electrostatic potential in that middle, with spin–orbit coupling in the valence edge. It and the interface energy are means of the cell's two interfaces. The interface energy is against the bulk semiconductor and the strained contact, whose strain energy is the learned potential's, at the chemical potentials given, which are in the middle of any range that is left free, and against the pure element for any added atoms. That with no reservoir has each cell at the potentials that favour it least, of those that the two crystals allow with the difference between the two mixed elements held as given. A relaxation has settled once its forces are under 0.12 eV/Å and the next step promises under 0.03 eV, or once they are under 0.35 eV/Å and two steps have gained under 0.03 eV.", "check_against_measurements": {"summary": "The calculated electron barriers were compared with 84 published values, for cleanly laid metals and a few silicides on 16 semiconductors, and their difference between two semiconductors under one contact was 0.42 eV off (root mean square), or 0.38 eV without two partly finished cases. Diamond, SiC, GaN and ZnO were then set aside, as their barriers had been 0.6 to 1.2 eV off in separate checks of changing the contact, and on the other eleven it was 0.30 eV off, against 0.58 eV for predicting none, with barriers that were 0.16 eV too low on average, and nearly 0.4 eV on ZnS, ZnTe and CdTe. The difference between two contacts on one III–V crystal was worse than predicting none, and so was that between two nitrides or other such compounds on Si or Ge. On Ge, counting a later comparison, six of the seven contacts that were calculated under 0.35 eV measure 0.49 to 0.60. The ordered alloys, InAs, GaSb, AlSb, AlP, BP, BAs, BeTe, CdSe, the polar faces of CdS, compound contacts on any of these but Si and Ge, hole barriers, interface energies and the effect of changing the face are unchecked.", "properties": {"electron barrier": {"bar": "missed, with an error in a change of 0.42 eV, against a bar of 0.40 and 1.50 for predicting no change, once two partly finished cases are counted", "least_change_taken_as_resolved": "0.45 eV"}}, "failed": {"a barrier's change between two contacts on one III–V crystal": "an error in a change of 0.22 eV, against a bar of 0.40 and 0.17 for predicting no change", "a barrier's change between two nitrides or other such compounds on Si or Ge": "an error in a change of 0.36 eV, against a bar of 0.40 and 0.26 for predicting no change"}}, "notes": ["with one cell, the barrier is that of the arrangement found, and another search could give a different one", "every interface is clean and at 0 K; the search lets the outer 3 to 4 Å of each crystal mix, which for a reactive metal can take up most or all of the contact, as that may be only 11 Å thick", "the search is short and can miss the lowest arrangement, and the barriers have no image lowering or band bending", "the k-mesh is shifted to leave out the zone's centre, so states at a band's very edge aren't sampled; a negative barrier means that the Fermi level lies in the band, and its size is rough", "VASP supplied the band edges' small steps from the k-mesh to the true extrema, and the spin–orbit shift", "the two mixed elements' chemical potentials differ as the energies of formation of CdSe and CdTe do, or as nearly as the contact allows", "Cd₂SeTe is an ordered crystal, which stands for the alloy with equal parts", "a parent compound's calculated gap is 0.2 to 0.4 eV too narrow, so this crystal's is probably narrower than the real alloy's"], "caution": "Some of these results are doubtful; see the notes after them.", "electron_barrier_eV": 0.3, "hole_barrier_eV": 0.8, "hse06_band_gap_eV": 1.1, "interface_energy_J_per_m2": 1.49, "interface_energy_with_no_reservoir_J_per_m2": 1.8, "values_are": "means over the cells", "cells_without_a_result": 0, "barrier_standard_error_eV": 0.21, "barrier_standard_error_is": "from the difference between a cell's two interfaces", "chemical_potentials_against_the_elements_eV": {"Cd": -0.55, "Se": -0.95, "Te": -0.55, "Re": 0.0}, "cells": [{"contact_face": "(0001)", "contact_strains_percent": [3.2, -0.7], "area_angstrom2": 101.3, "formula": "Cd40Re105Se27Te20", "electron_barrier_eV": 0.3, "hole_barrier_eV": 0.8, "interface_energy_J_per_m2": 1.49, "rough_electron_barriers_at_the_semiconductors_upper_and_lower_faces_from_the_field_in_its_middle_eV": [0.5, 0.09], "depth_of_the_deepest_atom_whose_bonding_differs_from_the_bulks_angstrom": 4.6, "k_mesh": [4, 4, 1], "largest_force_eV_per_angstrom": 0.117, "relaxation_settled": true, "thickest_mixed_layer_angstrom": 0.0, "contact_atoms": 105, "contact_atoms_over_3.6_angstrom_from_the_semiconductors": 75, "structure_from_the_learned_potential": {"lattice_angstrom": [[-9.0, 4.501, 0.0], [-4.5, -9.002, 0.0], [-2.4, -4.488, 41.773]], "species": ["Re", "Re", "Re", "Re", "Re", "Re", "Re", "Re", "Re", "Re", "Re", "Re", "Re", "Re", "Re", "Re", "Re", "Re", "Re", "Re", "Re", "Re", "Re", "Re", "Re", "Re", "Re", "Re", "Re", "Re", "Se", "Se", "Se", "Se", "Se", "Se", "Cd", "Cd", "Cd", "Cd", "Cd", "Te", "Te", "Te", "Te", "Te", "Cd", "Cd", "Cd", "Cd", "Cd", "Se", "Se", "Se", "Se", "Se", "Cd", "Cd", "Cd", "Cd", "Cd", "Te", "Te", "Te", "Te", "Te", "Cd", "Cd", "Cd", "Cd", "Cd", "Se", "Se", "Se", "Se", "Se", "Cd", "Cd", "Cd", "Cd", "Cd", "Te", "Te", "Te", "Te", "Te", "Cd", "Cd", "Cd", "Cd", "Cd", "Se", "Se", "Se", "Se", "Se", "Cd", "Cd", "Cd", "Cd", "Cd", "Te", "Te", "Te", "Te", "Te", "Cd", "Cd", "Cd", "Cd", "Cd", "Se", "Se", "Se", "Se", "Se", "Se", "Re", "Re", "Re", "Re", "Re", "Re", "Re", "Re", "Re", "Re", "Re", "Re", "Re", "Re", "Re", "Re", "Re", "Re", "Re", "Re", "Re", "Re", "Re", "Re", "Re", "Re", "Re", "Re", "Re", "Re", "Re", "Re", "Re", "Re", "Re", "Re", "Re", "Re", "Re", "Re", "Re", "Re", "Re", "Re", "Re", "Re", "Re", "Re", "Re", "Re", "Re", "Re", "Re", "Re", "Re", "Re", "Re", "Re", "Re", "Re", "Re", "Re", "Re", "Re", "Re", "Re", "Re", "Re", "Re", "Re", "Re", "Re", "Re", "Re", "Re"], "cartesian_positions_angstrom": [[-9.196, -5.966, -18.169], [-5.903, -2.369, -18.154], [-8.578, -3.26, -18.159], [-7.385, 2.15, -18.15], [-11.295, -4.147, -18.128], [-3.796, -4.167, -18.104], [-10.092, 1.232, -18.111], [-2.599, 1.22, -18.102], [-3.183, -1.433, -18.093], [-5.288, 0.328, -18.115], [-4.391, -6.83, -18.091], [-6.473, -5.067, -18.098], [-0.473, -0.545, -18.092], [-10.684, -1.445, -18.08], [-7.982, -0.555, -18.081], [-4.315, -2.614, -16.074], [-7.669, -6.248, -16.056], [-9.672, -4.452, -16.063], [-1.574, -1.677, -16.038], [-5.793, 1.843, -16.032], [-11.778, -2.635, -16.015], [-5.51, -8.062, -16.013], [-8.534, 0.961, -15.996], [-9.081, -1.711, -15.984], [-7.045, -3.515, -15.993], [-7.858, 3.644, -15.995], [-6.389, -0.904, -15.956], [-11.122, 0.076, -15.879], [-3.63, 0.051, -15.797], [-4.924, -5.347, -15.791], [-3.721, -3.867, -14.037], [-6.791, -5.15, -14.025], [-11.078, -4.178, -14.029], [-5.416, 0.368, -14.018], [-9.528, -0.237, -13.984], [-1.976, -0.251, -13.92], [-4.21, -6.929, -13.552], [-7.786, 2.24, -13.54], [-7.389, -2.264, -13.415], [-2.419, -2.152, -11.915], [-6.879, -6.628, -11.47], [-9.12, -2.362, -11.176], [-4.968, -2.173, -10.996], [-8.849, 2.196, -10.961], [-4.962, 2.281, -10.918], [-4.256, -6.72, -10.822], [-8.954, -4.434, -9.318], [-8.918, -0.254, -9.399], [-4.588, 0.03, -9.252], [-4.462, -4.268, -9.212], [-8.94, 4.43, -9.196], [-11.209, -4.49, -7.781], [-11.185, 0.013, -7.861], [-6.736, -4.514, -7.804], [-6.814, -0.006, -7.766], [-2.266, -0.006, -7.864], [-6.75, 2.25, -6.324], [-11.251, -2.25, -6.324], [-6.75, -6.751, -6.324], [-6.75, -2.25, -6.324], [-2.25, -2.25, -6.324], [-4.5, 2.25, -4.631], [-9.0, -2.25, -4.631], [-4.5, -6.751, -4.631], [-4.5, -2.25, -4.631], [-9.0, 2.25, -4.631], [-9.0, -4.501, -2.94], [-9.0, 0.0, -2.94], [-4.5, -4.501, -2.94], [-4.5, 0.0, -2.94], [0.0, 0.0, -2.94], [-11.251, -4.501, -1.47], [-11.251, 0.0, -1.47], [-6.75, -4.501, -1.47], [-6.75, 0.0, -1.47], [-2.25, 0.0, -1.47], [-6.75, 2.25, 0.0], [-11.251, -2.25, 0.0], [-6.75, -6.751, 0.0], [-6.75, -2.25, 0.0], [-2.25, -2.25, 0.0], [-4.5, 2.25, 1.693], [-9.0, -2.25, 1.693], [-4.5, -6.751, 1.693], [-4.5, -2.25, 1.693], [-9.0, 2.25, 1.693], [-9.0, -4.501, 3.384], [-9.0, 0.0, 3.384], [-4.5, -4.501, 3.384], [-4.5, 0.0, 3.384], [0.0, 0.0, 3.384], [-11.251, -4.501, 4.854], [-11.251, 0.0, 4.854], [-6.75, -4.501, 4.854], [-6.75, 0.0, 4.854], [-2.25, 0.0, 4.854], [-6.75, 2.25, 6.324], [-11.251, -2.25, 6.324], [-6.75, -6.751, 6.324], [-6.75, -2.25, 6.324], [-2.25, -2.25, 6.324], [-4.518, 2.245, 8.015], [-9.025, -2.266, 7.997], [-4.491, -6.794, 8.032], [-4.511, -2.326, 8.053], [-8.95, 2.302, 8.056], [-9.077, 0.042, 9.783], [-4.319, -0.124, 9.809], [-12.48, -4.79, 9.992], [-9.549, -4.38, 9.846], [-4.58, -4.534, 9.908], [-7.153, -5.48, 10.646], [-11.347, -1.841, 10.653], [-1.601, 0.485, 10.641], [-6.492, 1.469, 10.728], [-7.01, -1.767, 10.743], [-2.261, -2.596, 10.745], [-7.665, 0.071, 12.455], [-2.844, -0.807, 12.45], [-10.878, -3.554, 12.448], [-6.69, -7.054, 12.549], [-3.915, -6.201, 12.627], [-4.612, -8.956, 12.655], [-8.75, -5.276, 12.627], [-4.883, 0.984, 12.626], [-7.017, 2.857, 12.691], [-6.04, -4.442, 12.652], [-3.476, -3.54, 12.667], [-10.278, -0.862, 12.688], [-9.673, 1.826, 12.684], [-5.459, -1.746, 12.702], [-8.195, -2.645, 12.721], [-12.465, -3.249, 14.707], [-6.501, 1.25, 14.735], [-8.282, -6.838, 14.712], [-5.596, -5.952, 14.738], [-2.899, -5.048, 14.748], [-9.826, -2.364, 14.745], [-1.713, 0.352, 14.747], [-2.3, -2.322, 14.746], [-7.096, -1.415, 14.758], [-4.37, -0.521, 14.763], [-7.679, -4.151, 14.769], [-8.605, 3.058, 14.781], [-10.382, -5.036, 14.802], [-9.165, 0.358, 14.804], [-4.991, -3.227, 14.837], [-6.7, -7.129, 16.985], [-4.896, 0.982, 16.984], [-5.497, -1.712, 17.0], [-6.094, -4.437, 17.03], [-6.996, 2.764, 16.98], [-7.586, 0.078, 17.031], [-8.198, -2.624, 16.971], [-8.792, -5.337, 17.005], [-4.598, -8.915, 16.977], [-9.707, 1.872, 16.997], [-10.297, -0.834, 17.0], [-10.909, -3.527, 17.026], [-2.789, -0.826, 17.006], [-3.378, -3.524, 17.008], [-3.994, -6.236, 16.983], [-5.587, -5.952, 19.208], [-8.281, -6.845, 19.217], [-4.388, -0.541, 19.196], [-4.983, -3.239, 19.202], [-10.389, -5.046, 19.194], [-6.481, 1.266, 19.217], [-7.088, -1.451, 19.215], [-7.694, -4.144, 19.199], [-12.498, -3.243, 19.22], [-8.591, 3.062, 19.197], [-9.195, 0.361, 19.197], [-9.785, -2.345, 19.212], [-1.686, 0.361, 19.205], [-2.288, -2.343, 19.228], [-2.899, -5.048, 19.208], [-6.682, -7.136, 21.444], [-4.888, 0.958, 21.408], [-5.476, -1.732, 21.428], [-6.092, -4.429, 21.395], [-6.997, 2.782, 21.415], [-7.597, 0.07, 21.387], [-8.194, -2.645, 21.413], [-8.8, -5.328, 21.414], [-4.598, -8.935, 21.42], [-9.691, 1.879, 21.425], [-10.293, -0.828, 21.39], [-10.898, -3.536, 21.406], [-2.79, -0.826, 21.408], [-3.388, -3.526, 21.425], [-3.991, -6.229, 21.427]]}, "structure_relaxed_in_r2scan": {"lattice_angstrom": [[-9.0, 4.501, 0.0], [-4.5, -9.002, 0.0], [-2.411, -4.506, 41.844]], "species": ["Re", "Re", "Re", "Re", "Re", "Re", "Re", "Re", "Re", "Re", "Re", "Re", "Re", "Re", "Re", "Re", "Re", "Re", "Re", "Re", "Re", "Re", "Re", "Re", "Re", "Re", "Re", "Re", "Re", "Re", "Se", "Se", "Se", "Se", "Se", "Se", "Cd", "Cd", "Cd", "Cd", "Cd", "Te", "Te", "Te", "Te", "Te", "Cd", "Cd", "Cd", "Cd", "Cd", "Se", "Se", "Se", "Se", "Se", "Cd", "Cd", "Cd", "Cd", "Cd", "Te", "Te", "Te", "Te", "Te", "Cd", "Cd", "Cd", "Cd", "Cd", "Se", "Se", "Se", "Se", "Se", "Cd", "Cd", "Cd", "Cd", "Cd", "Te", "Te", "Te", "Te", "Te", "Cd", "Cd", "Cd", "Cd", "Cd", "Se", "Se", "Se", "Se", "Se", "Cd", "Cd", "Cd", "Cd", "Cd", "Te", "Te", "Te", "Te", "Te", "Cd", "Cd", "Cd", "Cd", "Cd", "Se", "Se", "Se", "Se", "Se", "Se", "Re", "Re", "Re", "Re", "Re", "Re", "Re", "Re", "Re", "Re", "Re", "Re", "Re", "Re", "Re", "Re", "Re", "Re", "Re", "Re", "Re", "Re", "Re", "Re", "Re", "Re", "Re", "Re", "Re", "Re", "Re", "Re", "Re", "Re", "Re", "Re", "Re", "Re", "Re", "Re", "Re", "Re", "Re", "Re", "Re", "Re", "Re", "Re", "Re", "Re", "Re", "Re", "Re", "Re", "Re", "Re", "Re", "Re", "Re", "Re", "Re", "Re", "Re", "Re", "Re", "Re", "Re", "Re", "Re", "Re", "Re", "Re", "Re", "Re", "Re"], "cartesian_positions_angstrom": [[-9.148, -5.963, -18.214], [-5.891, -2.365, -18.209], [-8.57, -3.258, -18.179], [-7.363, 2.161, -18.169], [-11.258, -4.139, -18.094], [-3.768, -4.145, -18.085], [-10.071, 1.253, -18.124], [-2.565, 1.226, -18.119], [-3.148, -1.427, -18.147], [-5.264, 0.343, -18.084], [-4.38, -6.822, -18.142], [-6.449, -5.047, -18.063], [-0.442, -0.534, -18.106], [-10.646, -1.444, -18.125], [-7.965, -0.53, -18.083], [-4.277, -2.559, -16.118], [-7.656, -6.248, -16.082], [-9.607, -4.437, -16.067], [-1.547, -1.678, -16.069], [-5.758, 1.865, -16.06], [-11.783, -2.579, -16.06], [-5.489, -8.051, -16.042], [-8.499, 0.993, -15.998], [-9.065, -1.707, -16.027], [-7.016, -3.456, -16.02], [-7.86, 3.628, -16.026], [-6.381, -0.912, -15.97], [-11.088, 0.096, -15.935], [-3.59, 0.073, -15.819], [-4.869, -5.367, -15.826], [-3.696, -3.817, -14.092], [-6.775, -5.112, -14.063], [-11.078, -4.136, -14.088], [-5.4, 0.364, -14.046], [-9.496, -0.234, -14.004], [-1.981, -0.124, -13.87], [-4.209, -6.924, -13.559], [-7.75, 2.242, -13.518], [-7.343, -2.251, -13.378], [-2.437, -2.136, -11.952], [-6.92, -6.929, -11.638], [-9.165, -2.366, -11.155], [-4.971, -2.177, -10.974], [-8.892, 2.195, -10.937], [-4.977, 2.277, -10.917], [-4.314, -6.729, -10.808], [-8.938, -4.453, -9.321], [-8.946, -0.259, -9.374], [-4.6, 0.04, -9.238], [-4.484, -4.292, -9.2], [-8.945, 4.432, -9.166], [-11.2, -4.494, -7.769], [-11.2, 0.009, -7.84], [-6.743, -4.513, -7.782], [-6.824, -0.008, -7.752], [-2.276, -0.008, -7.842], [-6.75, 2.25, -6.324], [-11.251, -2.25, -6.324], [-6.75, -6.751, -6.324], [-6.75, -2.25, -6.324], [-2.25, -2.25, -6.324], [-4.5, 2.25, -4.631], [-9.0, -2.25, -4.631], [-4.5, -6.751, -4.631], [-4.5, -2.25, -4.631], [-9.0, 2.25, -4.631], [-9.0, -4.501, -2.94], [-9.0, 0.0, -2.94], [-4.5, -4.501, -2.94], [-4.5, 0.0, -2.94], [0.0, 0.0, -2.94], [-11.251, -4.501, -1.47], [-11.251, 0.0, -1.47], [-6.75, -4.501, -1.47], [-6.75, 0.0, -1.47], [-2.25, 0.0, -1.47], [-6.75, 2.25, 0.0], [-11.251, -2.25, 0.0], [-6.75, -6.751, 0.0], [-6.75, -2.25, 0.0], [-2.25, -2.25, 0.0], [-4.5, 2.25, 1.693], [-9.0, -2.25, 1.693], [-4.5, -6.751, 1.693], [-4.5, -2.25, 1.693], [-9.0, 2.25, 1.693], [-9.0, -4.501, 3.384], [-9.0, 0.0, 3.384], [-4.5, -4.501, 3.384], [-4.5, 0.0, 3.384], [0.0, 0.0, 3.384], [-11.251, -4.501, 4.854], [-11.251, 0.0, 4.854], [-6.75, -4.501, 4.854], [-6.75, 0.0, 4.854], [-2.25, 0.0, 4.854], [-6.75, 2.25, 6.324], [-11.251, -2.25, 6.324], [-6.75, -6.751, 6.324], [-6.75, -2.25, 6.324], [-2.25, -2.25, 6.324], [-4.517, 2.268, 8.011], [-9.02, -2.231, 7.997], [-4.498, -6.811, 8.017], [-4.508, -2.318, 8.021], [-8.955, 2.265, 8.04], [-9.108, 0.04, 9.873], [-4.287, -0.108, 9.795], [-12.496, -4.908, 10.047], [-9.567, -4.327, 9.891], [-4.617, -4.537, 9.905], [-7.183, -5.487, 10.696], [-11.379, -1.881, 10.692], [-1.567, 0.503, 10.721], [-6.462, 1.462, 10.798], [-6.974, -1.764, 10.798], [-2.295, -2.579, 10.788], [-7.669, 0.06, 12.512], [-2.88, -0.79, 12.49], [-10.878, -3.538, 12.532], [-6.672, -7.048, 12.636], [-3.926, -6.225, 12.689], [-4.583, -8.955, 12.711], [-8.734, -5.275, 12.704], [-4.858, 0.969, 12.683], [-6.99, 2.883, 12.74], [-6.011, -4.443, 12.679], [-3.453, -3.583, 12.712], [-10.261, -0.875, 12.714], [-9.666, 1.829, 12.714], [-5.425, -1.762, 12.736], [-8.183, -2.681, 12.751], [-12.459, -3.252, 14.76], [-6.48, 1.232, 14.743], [-8.287, -6.852, 14.774], [-5.568, -5.969, 14.804], [-2.85, -5.05, 14.8], [-9.808, -2.377, 14.78], [-1.687, 0.345, 14.76], [-2.28, -2.332, 14.731], [-7.069, -1.424, 14.755], [-4.358, -0.543, 14.84], [-7.652, -4.152, 14.818], [-8.598, 3.036, 14.83], [-10.36, -5.047, 14.839], [-9.158, 0.346, 14.819], [-4.997, -3.261, 14.866], [-6.693, -7.13, 17.036], [-4.897, 0.997, 17.03], [-5.498, -1.708, 17.026], [-6.08, -4.422, 17.105], [-6.995, 2.785, 17.037], [-7.574, 0.083, 17.082], [-8.188, -2.611, 17.026], [-8.786, -5.324, 17.068], [-4.596, -8.904, 17.047], [-9.703, 1.885, 17.027], [-10.281, -0.817, 17.06], [-10.903, -3.514, 17.094], [-2.79, -0.82, 17.07], [-3.373, -3.504, 17.054], [-3.989, -6.215, 17.04], [-5.567, -5.962, 19.257], [-8.264, -6.862, 19.286], [-4.375, -0.554, 19.207], [-4.959, -3.257, 19.253], [-10.368, -5.068, 19.227], [-6.478, 1.251, 19.26], [-7.064, -1.458, 19.297], [-7.681, -4.147, 19.24], [-12.468, -3.274, 19.266], [-8.578, 3.038, 19.238], [-9.173, 0.347, 19.207], [-9.777, -2.359, 19.273], [-1.676, 0.348, 19.264], [-2.285, -2.352, 19.308], [-2.891, -5.073, 19.22], [-6.669, -7.111, 21.498], [-4.883, 0.965, 21.436], [-5.473, -1.71, 21.461], [-6.098, -4.41, 21.415], [-6.986, 2.791, 21.444], [-7.601, 0.094, 21.415], [-8.193, -2.625, 21.476], [-8.786, -5.321, 21.448], [-4.604, -8.919, 21.438], [-9.686, 1.884, 21.474], [-10.285, -0.82, 21.426], [-10.897, -3.53, 21.427], [-2.795, -0.813, 21.427], [-3.388, -3.523, 21.459], [-3.968, -6.216, 21.453]]}}], "notes_on_the_results": {"notes": ["in cell 1 the two interfaces together are rich in the semiconductor's anions, as the search could choose among a face's endings and add atoms; a real contact with fewer to draw on could have another barrier", "at electron barriers under 0.14 eV the Fermi level is inside r²SCAN's own conduction band, whose electrons may hold the barrier up", "the search could add or remove atoms at the chemical potentials given, as if from a reservoir, and the interface energy includes what that gained; had the two crystals been their only source, with pure elements left over or the alloy's proportions shifted, the same cells would give 1.80 J/m², or less if those elements reacted in turn", "along (001) this ordered alloy is a stack of pure planes, and the search tried only three of each face's four endings, so which parent compound's layer meets the contact, and a surplus of up to a plane, may come from that limit or from only a slight preference"]}, "run_times": ["structure search with the learned potential PET-MAD (192 atoms): 1,465 s on 16 vCPUs (AMD EPYC).", "r²SCAN relaxation in our DFT code (192 atoms): 517 s on 60 vCPUs (AMD EPYC).", "r²SCAN single point in our DFT code (192 atoms): 1,684 s on 60 vCPUs (AMD EPYC)."]}